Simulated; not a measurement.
{"formula": "MgTi2S4", "space_group": "C2/m", "property": "magnetocrystalline anisotropy and orbital moments", "method": {"name": "r²SCAN with spin–orbit coupling, in the projected form, by second variation, summed by tetrahedra", "program": "dft", "known_error": "On 20 ferromagnetic metals in our tests, given their measured structures and orders, it had the measured easy direction for 16 and the anisotropy constant within a factor of two for 10, but another order can reverse its sign. r²SCAN has no unique form for spins that can tilt. On 60 random magnets with small cells, in the DFT code but with smearing, older PAW data and coarser k-meshes, the spin–orbit part in its multicollinear form, which we trust less, differed from the projected form's by a median of 21%, and had the other sign for 6. In the projected form, second variation came within 10% of self-consistent runs for 56 of the 58 of those that had both."}, "notes": ["The anisotropy is for 0 K, and includes the dipolar energy. We haven't tested the orbital moments against measurements.", "The remaining notes are on the crystal's structure and ground state.", "Without a U, r²SCAN can turn an insulating sulfide or selenide with moments into a metal, as r²SCAN did GaV₄S₈ in our tests, though most such metals had no gap in HSE06 either.", "r²SCAN can give a metal moments that are too large, or that the real one lacks, and can choose the wrong order."], "caution": "The crystal's structure or ground state is in some doubt; see the notes after the results.", "structure": {"cell": {"a": 13.308, "b": 3.504, "c": 6.077, "beta": 114.9}, "sites": [["Mg", "2a", 0, 0, 0], ["Ti", "4i", 0.2592, 0, 0.2899], ["S", "4i", 0.1225, 0, 0.4588], ["S", "4i", 0.3597, 0, 0.0136]], "relaxed_in": "r²SCAN", "starting_structure": "a calculated one from the Alexandria database"}, "values": {"anisotropy_constant_MJ_per_m3": 0.045, "anisotropy_energy_meV_per_magnetic_atom": 0.018, "easy_axis": "[−0.02 0 1]", "hard_axis": "[101]", "direction_is_clear_of_the_k_point_error": true, "spin_magnetisation_T": 0.18, "orbital_moments_μB": {"spins along [−0.02 0 1]": {"Ti": -0.017}, "spins along b": {"Ti": -0.015}}}, "ground_state": {"method": "r²SCAN", "program": "dft", "energy_above_hull_meV_per_atom": 35, "magnetic_order": "ferromagnetic", "kind_of_order_is_decided_in_this_method": false}, "notes_on_the_results": {"notes": ["Spin–orbit coupling is added to the collinear state by second variation. In r²SCAN the spin moments within atomic spheres are Ti 0.74 μB.", "The easiest direction is [−0.02 0 1]. Spins along b cost 0.0181 meV per magnetic atom more, and along [101], the hardest, 0.0319. The barrier between the first two is K = 0.045 MJ/m³, to within about 0.009 from the k-points and how they are summed.", "In meV per magnetic atom, the energy along b less that along [−0.02 0 1] is made of +0.0109 from spin–orbit coupling in second variation with smearing, +0.0073 from removing the smearing and −0.0001 from the dipolar fields between the atoms (without a sample's shape). Half the change in each element's spin–orbit energy is Mg +0.0000, Ti +0.0060, S +0.0047. That splits what two elements cause together equally between them, and would add up to the first part if second order were exact. The shares leave out what removing the smearing adds, so they are at best a rough guide to which element causes the anisotropy.", "Orbital moments are means over a site's atoms, projected on orthogonalised (Löwdin) atomic orbitals, in second variation, and positive where parallel to the atom's spin.", "The anisotropy field 2|K|/M would be 0.63 T and the hardness 1.32, but no field, magnetic hardness or energy product is given as a value where μ₀M is under 0.2 T.", "The dipolar part is summed over the spin density of the run without spin–orbit coupling. It leaves out each atom's field on itself, taking an atom to be all the points that lie nearest to it. With touching spheres as the atoms, it would be +0.0000 meV per magnetic atom, in place of −0.0001.", "In its projected form, r²SCAN sees the spin density only along the direction that is being tested, so a tilt of the spins away from that direction has no exchange field.", "The finest k-mesh has 2,592 points. The directions' energies are summed on it by tetrahedra, which have no smearing but converge more slowly with the k-mesh. The density, the spin and orbital moments and the elements' shares have a Gaussian smearing of 0.1 eV. The PAW data and the cutoff, of 396 eV, are the defaults of the DFT code.", "The remaining notes are on the crystal's structure and ground state.", "Learned potentials relaxed some other structures of this formula and put them higher, and DFT didn't calculate them, so one may still be lower.", "The magnetic order is undecided, since the lowest states are too close to rank with confidence."]}, "run_times": {"this_property": ["r²SCAN single point (7 atoms, 324 k-points, spin-polarised): 17 s on 4 vCPUs (Intel Xeon).", "NumPy and SciPy, dipolar sum over the spin density: 3 s on 4 vCPUs (Intel Xeon).", "r²SCAN single point with force-theorem magnetic anisotropy, continued from the converged state (7 atoms, 324 k-points, 2,592-point k-mesh for the non-self-consistent bands, spin-polarised): 2.2 min on 4 vCPUs (Intel Xeon).", "Together these used 10 vCPU-minutes."]}}